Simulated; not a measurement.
{"formula": "C12H10Br2CdN4S2", "space_group": "C2/c", "property": "effective masses", "method": {"name": "r²SCAN+rVV10 without spin–orbit coupling or phonons, as the bare bands' conductivity masses, averaged over each edge's carriers at 300 K", "program": "The DFT code and BoltzTraP2 26.3.1"}, "notes": ["A carrier's mass is the harmonic mean over directions.", "The distance to the next band is the least at one k-point, among the states within 0.1 eV of the edge.", "A density-of-states mass gives the effective density of states at 300 K, and can lie under the conductivity mass where a band isn't parabolic.", "Values are capped at 50 mₑ. A heavier mass is only rough, and the interpolation's noise can make it far too light.", "Coordinates of k are in the reciprocal axes of the conventional cell.", "The remaining notes are on the crystal's structure and ground state.", "The gap in r²SCAN+rVV10 is typically 20 to 30% too narrow, by our tests."], "caution": "Some of these results are doubtful; see the notes after them.", "structure": {"cell": {"a": 11.811, "b": 18.169, "c": 7.158, "beta": 99.22}, "sites": [["Cd", "4e", 0, 0.0511, 0.25], ["C", "4e", 0, 0.5498, 0.25], ["C", "4e", 0, 0.6309, 0.25], ["C", "8f", 0.097, 0.4345, 0.2298], ["C", "8f", 0.0999, 0.2541, 0.7999], ["C", "8f", 0.099, 0.4896, 0.7279], ["C", "8f", 0.1023, 0.3298, 0.8001], ["C", "8f", 0.1411, 0.2124, 0.3209], ["N", "4e", 0, 0.3992, 0.25], ["N", "4e", 0, 0.781, 0.25], ["N", "8f", 0.1317, 0.267, 0.2325], ["H", "4e", 0, 0.3422, 0.25], ["H", "4e", 0, 0.8375, 0.25], ["H", "8f", 0.1698, 0.4001, 0.2156], ["H", "8f", 0.1753, 0.2202, 0.8366], ["H", "8f", 0.1778, 0.4624, 0.7074], ["H", "8f", 0.1835, 0.3573, 0.8439], ["S", "8f", 0.1568, 0.1361, 0.4459], ["Br", "8f", 0.1319, 0.0595, 0.948]], "relaxed_in": "r²SCAN+rVV10", "starting_structure": "a measured one from the Crystallography Open Database"}, "values": {"electron_mass_mₑ": 25, "electron_masses_by_direction_mₑ": {"at 6° from c": 12, "at 6° from the normal to the bc plane": 47, "along b": "over 50"}, "electron_density_of_states_mass_mₑ": 16, "effective_density_of_conduction_states_at_300_K_per_cm3": 1.6e+21, "conduction_bottom_at": "near k = (0.8, 0, −0.39)", "distance_to_the_next_conduction_band_eV": 0.0, "hole_mass_mₑ": 3.2, "hole_masses_by_direction_mₑ": {"at 11° from [101]": 1.8, "along b": 3.1, "at 17° from [10−1]": 14}, "hole_density_of_states_mass_mₑ": 4.1, "effective_density_of_valence_states_at_300_K_per_cm3": 2.1e+20, "valence_top_at": "Γ", "distance_to_the_next_valence_band_eV": 0.09}, "ground_state": {"method": "r²SCAN+rVV10", "program": "dft", "energy_above_hull_meV_per_atom": 236, "magnetic_order": "none"}, "notes_on_the_results": {"notes": ["Electrons, whose edge lies at a point near k = (0.8, 0, −0.39): 11.5 mₑ at 6° from c, 46.9 at 6° from the normal to the bc plane and 71 along b, with a harmonic mean of 24.6. Their density-of-states mass, with all bands and valleys, is 16.0 mₑ. At the edge's own wavevector, the next band lies 0.03 eV higher. Among the states within 0.1 eV of the edge, that vertical distance falls to zero."], "on_the_method": {"known_error": "We have no test on bands as narrow as its electrons' and holes', whose masses depend strongly on the functional, and whose real carriers often hop as small polarons."}}, "run_times": {"this_property": ["r²SCAN+rVV10 single point with band energies, 6 runs (62 atoms, 16 k-points): from 9 s (bands at 1 k-point) to 1.9 min (bands at 320 k-points) on 16 vCPUs (AMD EPYC), summing to 5.5 min.", "BoltzTraP2, band interpolation and Boltzmann transport (62 atoms, 8 bands, 200 irreducible k-points): 4 s on 4 vCPUs (Intel Xeon).", "Together these used 89 vCPU-minutes."]}}